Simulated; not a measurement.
{"material": "amorphous SiO₂/largely crystalline HfO₂ with an oxide layer of 50% Pr and 50% Ti, at 3.6×10¹⁴ cations/cm²", "family": "thinner and thicker dipole layers between amorphous silica and largely crystalline hafnia", "design": {"dopant": "Pr", "codopant": "Ti", "share": 50, "cations": 4}, "added_cations_1e14_per_cm2": {"Pr": 1.81, "Ti": 1.81}, "method": "Learned potentials made this structure. NEP89 quenched the two films, and PET-MAD relaxed them, and then, with every mass set to 25 u, melted the middle of the stack at 5000 K, held it at 3200 K for 4.5 ps, cooled it to 1400 K in 9 ps and then to 100 K, and relaxed it. r²SCAN in our DFT code at 500 eV (PAW, Γ point, dipole correction) then relaxed it for up to 12 steps, towards 0.12 eV/Å. Atoms tagged 0 stayed where the potentials put them, and those tagged 2 moved as one body. The undoped stacks' and crystalline oxides' values were calculated beforehand in our DFT code, with the same PAW files. A threshold shift is the vacuum step of a blank, which is the same stack with a layer of HfO₂, less this stack's. The learned potential is poor for open 4f shells, so it melted La in place of Pr, and only the DFT relaxation tells the two apart. There Pr is trivalent, with its 4f electrons held in the core, so their levels are left out of the gap. The blank's layer has as many cations as this one. What HSE06 adds to the blank is taken from a blank with eight. No cell was tested for whether bonds still join the silica to the hafnia.", "check_against_measurements": "At this dose the method failed its check. With La, Al and Y, mean shifts from the blank were 0.165 V off, where predicting no shift gives 0.166, though the three came out in the measured order. From the stack with no layer, which wasn't the check's zero, they were 0.05 V off. The measured values were interpolated or scaled from other doses, and the other elements and quantities are unchecked at this one. No measured shift was compared for Pr. Measured with Ti alone, in other stacks: about +0.25 V for 1 nm of its oxide (Maeng et al., Applied Physics Letters 96, 082905, 2010).", "limits": "There is no silicon channel, gate metal or fixed charge, and the layer was put at the interface by hand. The potentials have no explicit long-range electrostatics. PET-MAD's energies favour large dipoles more than r²SCAN's do, so it probably exaggerates differences between layers. The slab's free faces can set its gap. The melt's height is fixed by an assumed volume for each oxide, which the added thickness mostly repeats.", "note": "This is one small glass. Its step scatters from glass to glass by 0.6 to 1.2 V, depending on the layer, so only the mean of many is a prediction. A state's shares are as our DFT code divides it among the atoms, and another division would give other shares.", "caution": "Some of these results are doubtful; see the notes after them.", "zero_of_the_shifts": "The blank only adds HfO₂ to HfO₂, which should shift nothing, yet its vacuum step lies 0.21 ± 0.05 V from that of the stack with no layer, for an unknown cause. So the zero of these shifts is unsure by about that much, and those from the blank were mostly more negative than the measured ones.", "threshold_shift_of_all_cells_V": {"mean": -0.266, "standard_error": 0.067, "cells": 128, "mean_from_the_stack_with_no_layer": -0.053}, "r2SCAN": {"vacuum_step_hafnia_less_silica_eV": -1.83, "slab_gap_eV": 3.325, "highest_filled_state_shares": {"O": 0.96, "Si": 0.03, "Hf": 0.0, "Pr": 0.01, "Ti": 0.0}, "lowest_empty_state_shares": {"O": 0.22, "Si": 0.0, "Hf": 0.05, "Pr": 0.0, "Ti": 0.72}, "threshold_shift_V": -0.417, "largest_force_left_eV_per_angstrom": 0.108, "dopants": {"Pr": {"effective_coordination_number": 5.01, "oxygen_bond_angstrom": 2.421, "share_of_its_oxygens_on_Si": 0.82, "share_of_its_oxygens_on_Hf": 0.55}, "Ti": {"effective_coordination_number": 4.73, "oxygen_bond_angstrom": 1.903, "share_of_its_oxygens_on_Si": 0.1, "share_of_its_oxygens_on_Hf": 0.9}}, "Si_O_Si_bridges": 40, "oxygens_on_one_Si": 16, "O_O_bonds": 0}, "structure_from_the_learned_potentials": {"cell_angstrom": [10.5, 10.5, 28.0], "elements": "O O O O Si Si O Si Si Si Si O O Si O O O O Si O O O Si O O O Si Si O Si Si Si Si O O O O Si O O O Si O Si O O O O Si O O O O O O Si Si O Si O O O O O Si O O O O Si O O Hf O O O O O O O O O O O O O O Hf O Hf O Hf O O Hf O O O O O Hf Hf O Hf O O O O O Hf O Hf Hf Hf O Hf O Hf O Hf O O O O O O Hf Hf Hf O Hf O O O Hf Hf Hf O O O O Hf Hf O Pr O O Pr O O O O O Ti Ti", "tags": "11100110101111110100100100100100010101110111101110000011010011101010010111211112112221122211221212112121222222211222121212121112221211212112111211111111111", "positions_angstrom": [[2.772, 6.068, 15.379], [9.472, 7.848, 11.715], [8.068, 0.62, 13.829], [1.158, 9.436, 7.313], [10.282, 9.322, 8.119], [7.423, 5.81, 13.592], [2.454, 0.468, 10.407], [3.871, 9.848, 6.627], [9.826, 7.368, 13.229], [7.702, 5.45, 6.578], [3.824, 0.215, 9.521], [3.361, 6.787, 12.67], [1.349, 6.344, 10.787], [9.321, 9.317, 11.074], [7.659, 9.521, 11.118], [7.538, 5.323, 15.149], [6.388, 6.367, 6.379], [0.021, 0.643, 14.703], [8.786, 3.986, 8.972], [4.925, 8.612, 6.457], [10.254, 4.526, 9.462], [4.45, 1.598, 8.948], [5.206, 7.167, 7.14], [10.391, 10.385, 11.79], [5.641, 7.363, 8.705], [8.546, 9.056, 5.539], [4.055, 5.073, 15.611], [4.771, 2.083, 7.435], [7.656, 3.997, 5.844], [1.277, 4.865, 10.039], [1.164, 9.407, 5.701], [3.706, 4.853, 8.035], [9.131, 0.048, 5.942], [4.636, 5.17, 9.385], [3.899, 6.18, 7.1], [7.968, 3.438, 10.283], [9.299, 10.493, 7.572], [6.783, 4.064, 11.233], [5.69, 9.513, 12.858], [3.578, 4.095, 16.888], [9.624, 7.906, 7.658], [1.553, 10.31, 11.634], [0.906, 7.162, 13.322], [9.225, 1.576, 14.403], [5.049, 10.124, 10.387], [0.422, 7.996, 5.293], [2.019, 8.772, 11.626], [6.751, 5.594, 10.647], [5.559, 6.413, 9.984], [3.931, 3.467, 7.203], [6.352, 2.299, 7.303], [4.395, 0.877, 6.392], [0.125, 0.099, 5.235], [2.744, 9.601, 5.442], [8.552, 0.304, 17.121], [1.634, 0.652, 14.537], [9.46, 7.758, 6.023], [1.864, 3.812, 11.096], [7.792, 2.586, 6.649], [8.871, 6.288, 5.803], [5.438, 3.221, 11.343], [7.152, 4.436, 12.797], [6.691, 7.209, 13.504], [8.246, 1.367, 5.66], [5.973, 9.17, 11.297], [8.867, 2.793, 7.861], [2.088, 0.672, 12.927], [2.251, 5.004, 8.734], [7.91, 5.144, 8.184], [1.951, 7.182, 12.043], [3.472, 9.816, 8.215], [10.139, 9.318, 9.685], [2.282, 2.39, 17.124], [2.252, 9.807, 15.221], [1.496, 9.452, 22.762], [8.555, 2.419, 15.697], [9.149, 8.407, 14.227], [5.201, 6.214, 16.035], [5.743, 6.076, 18.661], [6.739, 5.954, 22.764], [3.202, 9.448, 19.123], [6.171, 0.788, 17.186], [1.811, 7.702, 20.945], [9.554, 9.457, 22.712], [9.55, 5.962, 22.719], [3.068, 7.86, 17.091], [0.301, 5.421, 15.718], [5.591, 0.705, 22.333], [4.341, 4.212, 20.752], [8.183, 5.958, 21.243], [5.701, 9.206, 18.494], [4.304, 7.564, 18.671], [4.341, 0.705, 20.747], [7.067, 4.207, 20.949], [9.338, 4.323, 15.084], [7.066, 0.706, 20.948], [3.261, 5.876, 19.13], [4.297, 5.964, 22.71], [8.671, 4.437, 17.14], [0.481, 8.05, 16.721], [5.595, 4.206, 22.336], [4.731, 0.661, 18.663], [7.065, 7.706, 20.951], [4.688, 4.161, 18.684], [1.814, 0.705, 20.945], [9.593, 0.706, 20.758], [9.553, 2.456, 22.714], [6.74, 9.456, 22.765], [1.812, 4.208, 20.939], [2.929, 9.454, 21.229], [4.298, 9.457, 22.702], [9.795, 0.498, 18.654], [7.365, 9.27, 14.012], [0.348, 0.704, 22.34], [9.592, 4.208, 20.76], [5.591, 7.705, 22.337], [6.367, 9.116, 15.672], [0.349, 4.205, 22.34], [0.779, 3.451, 17.79], [0.346, 7.703, 22.343], [9.769, 2.942, 13.691], [1.495, 5.951, 22.763], [8.393, 9.424, 19.132], [1.496, 2.458, 22.756], [5.826, 2.421, 19.04], [0.455, 9.326, 18.86], [7.351, 2.382, 17.446], [2.932, 5.956, 21.231], [8.181, 9.456, 21.241], [4.298, 2.457, 22.701], [9.911, 4.43, 18.707], [6.74, 2.456, 22.76], [3.257, 2.513, 19.019], [9.107, 5.894, 13.407], [8.183, 2.456, 21.239], [9.637, 7.744, 18.538], [2.93, 2.457, 21.227], [8.727, 2.417, 18.99], [2.22, 2.068, 15.095], [9.594, 7.703, 20.759], [8.041, 7.741, 17.188], [1.959, 9.582, 17.385], [7.085, 5.864, 17.16], [4.34, 7.704, 20.749], [4.13, 7.955, 14.488], [3.414, 0.632, 17.197], [6.178, 3.992, 17.194], [3.492, 3.182, 12.488], [0.871, 0.884, 17.462], [0.503, 6.136, 18.387], [5.452, 7.656, 11.055], [8.465, 6.01, 19.104], [4.365, 4.246, 14.295], [1.39, 6.503, 16.675], [7.148, 9.544, 17.344]]}, "structure_after_r2SCAN": {"cell_angstrom": [10.5, 10.5, 28.0], "elements": "O O O O Si Si O Si Si Si Si O O Si O O O O Si O O O Si O O O Si Si O Si Si Si Si O O O O Si O O O Si O Si O O O O Si O O O O O O Si Si O Si O O O O O Si O O O O Si O O Hf O O O O O O O O O O O O O O Hf O Hf O Hf O O Hf O O O O O Hf Hf O Hf O O O O O Hf O Hf Hf Hf O Hf O Hf O Hf O O O O O O Hf Hf Hf O Hf O O O Hf Hf Hf O O O O Hf Hf O Pr O O Pr O O O O O Ti Ti", "tags": "11100110101111110100100100100100010101110111101110000011010011101010010111211112112221122211221212112121222222211222121212121112221211212112111211111111111", "positions_angstrom": [[3.033, 5.612, 15.399], [9.576, 7.718, 11.731], [8.281, 0.265, 13.85], [1.158, 9.436, 7.313], [10.282, 9.322, 8.119], [7.614, 5.524, 13.571], [2.553, 0.376, 10.468], [3.871, 9.848, 6.627], [9.962, 7.142, 13.208], [7.702, 5.45, 6.578], [3.897, 0.18, 9.524], [3.493, 6.596, 12.688], [1.406, 6.163, 10.872], [9.41, 9.201, 11.114], [7.74, 9.387, 11.187], [7.79, 4.965, 15.107], [6.388, 6.367, 6.379], [0.254, 0.244, 14.748], [8.786, 3.986, 8.972], [4.925, 8.612, 6.457], [10.266, 4.469, 9.488], [4.45, 1.598, 8.948], [5.206, 7.167, 7.14], [10.536, 10.204, 11.847], [5.641, 7.363, 8.705], [8.546, 9.056, 5.539], [4.308, 4.597, 15.6], [4.771, 2.083, 7.435], [7.656, 3.997, 5.844], [1.314, 4.738, 10.047], [1.164, 9.407, 5.701], [3.706, 4.853, 8.035], [9.131, 0.048, 5.942], [4.667, 5.146, 9.355], [3.899, 6.18, 7.1], [7.952, 3.378, 10.233], [9.299, 10.493, 7.572], [6.773, 3.958, 11.198], [5.784, 9.323, 12.921], [3.905, 3.632, 16.913], [9.624, 7.906, 7.658], [1.686, 10.111, 11.654], [1.046, 7.008, 13.349], [9.471, 1.181, 14.407], [5.128, 10.095, 10.418], [0.422, 7.996, 5.293], [2.146, 8.577, 11.569], [6.73, 5.517, 10.687], [5.586, 6.372, 9.97], [3.931, 3.467, 7.203], [6.352, 2.299, 7.303], [4.395, 0.877, 6.392], [0.125, 0.099, 5.235], [2.744, 9.601, 5.442], [8.834, -0.116, 17.181], [1.869, 0.26, 14.59], [9.46, 7.758, 6.023], [1.926, 3.622, 11.024], [7.792, 2.586, 6.649], [8.871, 6.288, 5.803], [5.428, 3.12, 11.3], [7.272, 4.198, 12.746], [6.819, 6.903, 13.532], [8.246, 1.367, 5.66], [6.034, 9.098, 11.327], [8.867, 2.793, 7.861], [2.282, 0.386, 12.98], [2.251, 5.004, 8.734], [7.91, 5.144, 8.184], [2.086, 7.008, 12.069], [3.472, 9.816, 8.215], [10.144, 9.292, 9.69], [2.592, 1.945, 17.186], [2.505, 9.406, 15.238], [1.861, 8.979, 22.804], [8.836, 2.023, 15.715], [9.258, 8.09, 14.278], [5.464, 5.726, 16.01], [6.044, 5.641, 18.637], [7.104, 5.48, 22.806], [3.515, 8.982, 19.161], [6.457, 0.324, 17.221], [2.176, 7.228, 20.987], [9.919, 8.984, 22.754], [9.916, 5.488, 22.761], [3.398, 7.437, 17.087], [0.553, 5.004, 15.652], [5.956, 0.231, 22.375], [4.706, 3.738, 20.794], [8.548, 5.484, 21.284], [6.011, 8.738, 18.532], [4.598, 7.107, 18.701], [4.706, 0.231, 20.789], [7.432, 3.733, 20.991], [9.563, 3.935, 15.041], [7.431, 0.232, 20.99], [3.592, 5.41, 19.172], [4.662, 5.491, 22.752], [8.991, 4.062, 17.106], [0.761, 7.615, 16.733], [5.96, 3.732, 22.378], [5.035, 0.201, 18.696], [7.43, 7.232, 20.993], [5.025, 3.708, 18.71], [2.179, 0.231, 20.987], [9.958, 0.232, 20.8], [9.918, 1.982, 22.755], [7.105, 8.982, 22.806], [2.177, 3.735, 20.981], [3.294, 8.98, 21.27], [4.663, 8.983, 22.744], [10.106, 0.037, 18.693], [7.491, 8.952, 14.007], [0.714, 0.23, 22.382], [9.957, 3.735, 20.802], [5.956, 7.232, 22.379], [6.608, 8.696, 15.718], [0.714, 3.731, 22.382], [1.108, 3.026, 17.85], [0.711, 7.229, 22.385], [9.995, 2.542, 13.666], [1.86, 5.477, 22.805], [8.718, 8.96, 19.171], [1.861, 1.984, 22.798], [6.165, 1.957, 19.068], [0.764, 8.856, 18.881], [7.651, 1.894, 17.476], [3.297, 5.482, 21.273], [8.546, 8.982, 21.283], [4.663, 1.983, 22.743], [10.186, 3.969, 18.714], [7.105, 1.982, 22.802], [3.607, 2.043, 19.065], [9.281, 5.641, 13.326], [8.548, 1.982, 21.281], [9.942, 7.276, 18.562], [3.295, 1.984, 21.268], [9.06, 1.978, 19.007], [2.446, 1.655, 15.189], [9.959, 7.229, 20.8], [8.327, 7.286, 17.228], [2.257, 9.127, 17.414], [7.357, 5.422, 17.118], [4.706, 7.231, 20.791], [4.379, 7.543, 14.572], [3.717, 0.173, 17.234], [6.511, 3.539, 17.23], [3.52, 2.858, 12.437], [1.184, 0.442, 17.533], [0.794, 5.675, 18.36], [5.495, 7.602, 11.057], [8.796, 5.552, 19.161], [4.545, 3.774, 14.276], [1.633, 6.051, 16.641], [7.442, 9.079, 17.375]]}, "notes_on_the_results": {"known_limit": "Where our DFT code holds a lanthanide's 4f shell in the core, it uses pslibrary's PAW files with an added f projector. That projector was set by agreement with VASP, so a repeat in VASP isn't wholly independent. "}, "run_times": ["melt and quench of 2 cells with the learned potential PET-MAD, 64 runs (155 atoms): 2,982 to 7,378 s each on 4 vCPUs (AMD EPYC, Intel Xeon).", "r²SCAN relaxation in our DFT code, 128 runs (155 atoms): 131 to 1,157 s each on 16 vCPUs (AMD EPYC, Intel Xeon).", "HSE06 single point in our DFT code, 4 runs (155 atoms): 582 to 663 s each on 16 vCPUs (AMD EPYC)."]}